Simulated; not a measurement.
{"formula": "Li2SrSiO4", "space_group": "I-42m", "property": "relaxed structure and formation energy", "method": {"name": "r²SCAN", "program": "dft", "known_error": "On oxides and halides in our tests, it missed measured formation enthalpies by 0.07 eV per atom and volumes by 1% on average. Its competing phases and elements may have used any of our builds. Put on one zero, their energies agreed within 0.13 meV per atom in nine of ten, but about one magnetic run in fifty ended in another state."}, "notes": ["A learned potential took the relaxation's first steps, and DFT finished it. No distortion of lower symmetry was looked for, except any that an order of spins or orbitals brings, so the crystal may be unstable against one.", "The hull is built from a list of measured and predicted phases of these elements, in the same method. Most of those were relaxed by a learned potential and then loosely by DFT, which in a few left the potential's cell as it was.", "The formation energy is relative to bcc Li, fcc Sr (ferromagnetic in r²SCAN, unlike the real metal; the moments lower that metal by about 8 meV per Sr atom), diamond Si and O₂ molecules.", "The gap in r²SCAN is typically 20 to 30% too narrow, by our tests."], "structure": {"cell": {"a": 5.165, "c": 6.665}, "sites": [["Li", "4d", 0, 0.5, 0.25], ["Sr", "2a", 0, 0, 0], ["Si", "2b", 0, 0, 0.5], ["O", "8i", 0.1833, 0.1833, 0.3571]], "relaxed_in": "r²SCAN", "before_relaxation": {"source": "a calculated one from the Alexandria database", "space_group": "I-42m", "cell": {"a": 5.217, "c": 6.776}, "sites": [["Li", "4d", 0, 0.5, 0.25], ["Sr", "2a", 0, 0, 0], ["Si", "2b", 0, 0, 0.5], ["O", "8i", 0.1836, 0.1836, 0.3585]]}}, "values": {"formation_energy_eV_per_atom": -2.888, "energy_above_hull_meV_per_atom": 10, "cohesive_energy_eV_per_atom": 5.51, "band_gap_eV": 5.93, "gap_is_direct": false, "least_direct_gap_eV": 6.37, "density_g_per_cm3": 3.62, "volume_Å3_per_atom": 11.11, "magnetic_order": "none", "dimensions_of_bonding": 3, "is_polar": false, "nearest_neighbours_Å": {"Si–O": 1.64, "Li–O": 2.02, "Sr–O": 2.5}, "neighbours": {"Li": "4 O at 2.02 Å [LiO₄, with angles of 97 and 139°]", "Sr": "8 O (4 at 2.50 and 4 at 2.73 Å) [distorted SrO₈ triangular dodecahedron]", "Si": "4 O at 1.64 Å [SiO₄ tetrahedron]", "O": "1 Si at 1.64 Å, 2 Li at 2.02 Å and 2 Sr at 2.50 and 2.73 Å"}, "shortest_distances_of_other_pairs_Å": {"Li–Sr": 3.07, "Li–Si": 3.07, "Li–Li": 3.33, "Sr–Si": 3.33}, "lowest_mixture_of_other_formulas": [{"formula": "Li4SiO4", "space_group": "P-1", "share_of_atoms": 0.562, "formation_energy_eV_per_atom": -2.551, "structure_is_from": "the Materials Project"}, {"formula": "Sr2SiO4", "space_group": "P2_1/c", "share_of_atoms": 0.438, "formation_energy_eV_per_atom": -3.296, "structure_is_from": "the Materials Project"}], "energy_above_that_mixture_meV_per_atom": -10}, "notes_on_the_results": {"notes": ["Through its 4 O, Li shares edges with 4 Sr, and corners with 4 Li (Li–O–Li 129°) and 4 Si. Through its 8 O, Sr shares edges with 8 Li and 2 Si, and corners with 8 Sr and 4 Si. Through its 4 O, Si shares edges with 2 Sr, and corners with 8 Li and 4 Sr.", "The crystal lies 10 meV per atom above another structure of this formula, one from the Materials Project in space group P3_121. That structure has a formation energy of −2.897 eV per atom and 11.3 Å³ per atom, and is listed with 24 atoms in its primitive cell. On its own mesh of k-points, that structure's gap is 5.4 eV in r²SCAN. The Materials Project or the COD lists a sample in that space group.", "No moments survive from a start with parallel spins.", "The band gap is indirect, from the zone-boundary point k = (0, 0, 1) to Γ. The least direct gap lies at Γ. Here k is in the reciprocal axes of the conventional cell."]}, "run_times": {"relaxation_and_ground_state": ["The learned potential PET-MAD, first guess at the structure, which DFT may not use (8 atoms): 11 s on 4 vCPUs (AMD EPYC).", "r²SCAN single point, 2 runs (8 atoms): 8 s (5×5×5 k-mesh, spin-polarised) and 16 s (432 k-points) on 4 vCPUs (Intel Xeon).", "r²SCAN relaxation (8 atoms, 5×5×5 k-mesh, 5 steps): 9 s on 4 vCPUs (Intel Xeon).", "r²SCAN single point with band energies, 2 runs (8 atoms, 5×5×5 k-mesh): 4 s (bands at 6 k-points) and 10 s (bands at 66 k-points) on 4 vCPUs (Intel Xeon).", "Together these used 3.9 vCPU-minutes."]}}